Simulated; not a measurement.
{"formula": "NaCuSe3", "space_group": "C2/c", "property": "optical response and colour of a metal", "method": {"name": "r²SCAN", "program": "dft", "known_error": "In our tests on 21 metals, its reflectance near 633 nm missed the measured one by 4 percentage points in the median, but by 19 to 28 in copper, TiN and AuAl₂, and in an earlier test by 38 in VN."}, "notes": ["The spectrum is that of independent particles, without local fields or spin–orbit coupling. The free electrons' damping isn't calculated, but taken as 0.1 eV. The transitions between bands are smeared by 0.1 eV, and their lifetimes, which would smooth peaks and dips, are left out.", "A reflectance is a flat surface's at normal incidence, and the colour is that of its mirror reflection in daylight. They and ε are means over polarisations. The film is free-standing and has that mean ε, and the sunlight is AM1.5G. The sphere is far smaller than the wavelength, and a value for a range is a mean over photon energy.", "r²SCAN puts the filled d bands of Cu too high, so any transitions from them begin too low, in a true metal by some tenths of an eV.", "The lowest plasmon is taken as the first energy at which ε₁ rises through zero with an ε₂ under 2, or under 5 if that zero is sharp. The strongest peak of energy loss can lie far higher. Over 8 eV ε₁ often grazes zero, so the plasmon can be many eV wide, and another zero could have counted. Its energy hasn't been tested against measurement."], "values": {"unscreened_plasma_energy_of_free_electrons_eV": 3.35, "least_unscreened_plasma_energy_over_polarisations_eV": 1.59, "polarisation_of_plasmon_and_onset": "in the direction in which the crystal conducts best", "lowest_plasmon_eV": 15.59, "interband_onset_eV": null, "reflectance_percent": {"450 nm": 23, "550 nm": 33, "633 nm": 36, "650 nm": 37}, "permittivity_at_633_nm": {"ε1": -1.8, "ε2": 6.9}, "interband_ε2": {"0.5 eV": 31, "0.75 eV": 26, "1 eV": 17, "1.25 eV": 14, "1.5 eV": 10, "2 eV": 6.5, "3 eV": 4.9, "5 eV": 3.9}, "plasmonic_quality_−ε1/ε2_at_633_nm": 0.26, "colour_CIELAB": {"L*": 64, "a*": 0, "b*": 14, "C*": 14}, "sunlight_absorbed_by_an_opaque_piece_percent": 59, "daylight_through_a_10_nm_film_percent": 57, "width_of_hyperbolic_range_eV": 0.0, "absorption_of_a_small_sphere_in_water_um2_per_um3": {"400 to 700 nm": 19, "700 to 1350 nm": 12}, "mean_interband_ε2_from_800_to_2500_nm": 19}, "structure": {"cell": {"a": 7.869, "b": 8.69, "c": 7.282, "beta": 109.31}, "sites": [["Na", "4e", 0, 0.2184, 0.25], ["Cu", "4e", 0, 0.5648, 0.25], ["Se", "4e", 0, 0.8534, 0.25], ["Se", "8f", 0.1998, 0.4805, 0.0787]], "relaxed_in": "r²SCAN", "starting_structure": "a calculated one from the Alexandria database"}, "ground_state": {"method": "r²SCAN", "program": "dft", "energy_above_hull_meV_per_atom": 78, "magnetic_order": "none"}, "notes_on_the_results": {"notes": ["The free electrons' plasma energy is 3.35 eV (5.1 at 39° from a, 2.3 at 20° from c and 1.6 along b). The plasmon is given for light polarised in the direction in which the crystal conducts best. With the transitions between bands, the lowest plasmon lies at 15.59 eV, where that polarisation's ε₁ rises through zero and ε₂, with the free electrons' part, is 0.54.", "Up to 8 eV, the mean ε₂ of the transitions between bands has a local peak of 5.6 at 6.2 eV. For light polarised in the direction in which the crystal conducts best, the ε₂ of the transitions between bands is already over 1 at 0.3 eV, the lowest energy that is looked at, so no onset is given. A clear window, in which it stays under 1 just above the plasmon, is looked for only where the plasmon lies under 5 eV.", "At 633 nm, by axis, ε is −11 + 14i at 37° from a, 0.55 + 3.3i at 18° from c and 5.1 + 3.5i along b. Depending on the polarisation, the reflectance runs from 20 to 67%, a contrast of 47 points.", "Between 0.5 and 5 eV, a small sphere of it in water absorbs with its most prominent peak at 1.42 eV, where its cross-section for each volume is 17 μm² per μm³ and ε is −2.5 + 4.0i for the polarisation that absorbs most. By 5 eV that cross-section has risen further, to 48. The sphere's plasmon needs ε₁ near −3.5 and a small ε₂.", "From 0.50 eV to 8 eV, the highest that is looked at, ε₁ is negative for one polarisation and positive for another. But to count as hyperbolic it has to be larger in size than ε₂ in both, and no such range is 0.05 eV wide. Within that stretch it comes nearest at 1.72 eV, where ε is −14 + 16i at 38° from a and 4.4 + 3.1i along b."]}, "run_times": {"this_property": ["r²SCAN single point with independent-particle optics (10 atoms, 300 k-points, 143 bands, k·p interpolation between the k-points): 52 s on 16 vCPUs (Intel Xeon)."]}}